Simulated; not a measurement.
{"formula": "Gd2Ti2O7", "space_group": "Fd-3m", "property": "surface energy and band edges", "of": {"face": "(1 1 0)", "terminations": ["2 O, with GdTi at 0.34 Å beneath it as cut", "GdTiO3, with 2 O at 1.46 Å beneath it as cut"]}, "method": {"name": "r²SCAN on a slab", "program": "dft"}, "notes": ["The cut breaks 10.9 Gd–O (2.20 to 2.51 Å) and 8.2 Ti–O (1.96 Å) bonds per nm², for the two new faces together.", "The slab's two sides differ, so its energy and stress are their means, and any pair of numbers is in the order of the terminations.", "The slab is bare and stoichiometric. A learned potential (PET-OMat, with Tb for Gd) chose its cut.", "The remaining notes are on the crystal's structure and ground state.", "In a wide-gap oxide of Ti, V, Nb, Ta, Mo or W, the gap in r²SCAN is typically 0 to 15% below the measured edge of absorption, by our tests.", "r²SCAN can choose the wrong magnetic order, or give one to a crystal that really has none."], "caution": "Some of these results are doubtful; see the notes after them.", "structure": {"origin_choice": 2, "cell": {"a": 10.178}, "sites": [["Gd", "16c", 0, 0, 0], ["Ti", "16d", 0.5, 0.5, 0.5], ["O", "8a", 0.125, 0.125, 0.125], ["O", "48f", 0.4225, 0.125, 0.125]], "relaxed_in": "r²SCAN", "starting_structure": "a calculated one from the Materials Project", "slab": {"atoms": 110, "thickness_A": 18.0, "surface_cell": {"a": 7.2, "b": 10.18, "gamma": 90.0}}}, "values": {"mean_surface_energy_J_per_m2": null, "ionisation_energy_eV": null, "electron_affinity_eV": null}, "ground_state": {"method": "r²SCAN", "program": "dft", "energy_above_hull_meV_per_atom": 0, "magnetic_order": "antiferromagnetic"}, "notes_on_the_results": {"notes": ["As cut, the slab has an electric field inside, from a polar cut or from charge that passes between its sides, and it wasn't relaxed. Another termination of this face needn't have one. Such a field tilts a slab's levels, and makes its energy depend on its thickness. So its figures are unreliable, and none is given as a value.", "The remaining notes are on the crystal's structure and ground state.", "Learned potentials relaxed some other structures of this formula and put them higher, and DFT didn't calculate them, so one may still be lower."], "on_the_method": {"known_error": "None applies, since it gives no value."}}, "run_times": {"this_property": ["The learned potential PET-OMat, first guess at the structure, which DFT may not use (22 atoms): 10 s on 4 vCPUs (AMD EPYC).", "The learned potential PET-OMat, screening and relaxations of candidate slabs, 5 runs: from 2.2 min (at most 96 atoms, 1 face) to 8.7 min (at most 200 atoms, 4 faces) on 16 vCPUs, summing to 20 min.", "r²SCAN single point, 11 runs (spin-polarised): from 1.8 min (66 atoms, 4 k-points, cell with vacuum) to 17 min (66 atoms, 9 k-points, cell with vacuum) on 16 vCPUs (AMD EPYC), summing to 86 min.", "r²SCAN single point, 3 runs (22 atoms, spin-polarised): from 28 s to 59 s (both of those: 45 k-points) on 4 vCPUs (AMD EPYC), summing to 2.0 min.", "r²SCAN single point, 4 runs (spin-polarised, cell with vacuum): from 47 min (176 atoms, 9 k-points) to 3.6 h (110 atoms, 48 k-points) on 32 vCPUs (AMD EPYC), summing to 6.7 h.", "r²SCAN relaxation in a fixed cell, 2 runs (6 k-points, spin-polarised, cell with vacuum): 11 min (66 atoms, 7 steps) and 1.8 h (110 atoms, 13 steps) on 16 vCPUs.", "r²SCAN single point with band energies (110 atoms, 6 k-points, bands at 17 k-points, spin-polarised, cell with vacuum): 28 min on 16 vCPUs (AMD EPYC).", "r²SCAN single point with band energies (22 atoms, 3×3×3 k-mesh, bands at 1 k-point, spin-polarised): 26 s on 4 vCPUs (AMD EPYC).", "HSE06 single point with band energies (22 atoms, 3×3×3 k-mesh, bands at 5 k-points, spin-polarised): 2.9 min on 16 vCPUs (Intel Xeon).", "HSE06 single point (66 atoms, 4 k-points, spin-polarised, cell with vacuum): 54 min on 32 vCPUs (Intel Xeon).", "r²SCAN single point, with its SCF unconverged (176 atoms, 9 k-points, spin-polarised, cell with vacuum): 71 min on 32 vCPUs (AMD EPYC).", "r²SCAN single point, out of memory (176 atoms, 9 k-points, spin-polarised, cell with vacuum): 2 s on 32 vCPUs (AMD EPYC).", "r²SCAN single point, out of memory, 2 runs (176 atoms, 32 k-points, spin-polarised, cell with vacuum): 16 to 26 s each on 16 vCPUs (AMD EPYC).", "Together these used 349 vCPU-hours.", "These runs were for 6 cuts of its faces together."]}}